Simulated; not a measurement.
{"formula": "Ti3Co2Zn", "space_group": "P4/mmm", "property": "electric field gradients and quadrupole couplings", "method": {"name": "r²SCAN", "program": "dft", "known_error": "In our tests on 74 crystals, none a known magnet or with a U, 83 quadrupole couplings lay typically 10% from the measured ones, but small ones can be far off, and in four salts with nearly degenerate d orbitals Fe's Mössbauer splittings were mostly 1.6 to 3 times too large."}, "notes": ["The gradients are those of the magnetic state, whose order, uneven filling of the orbitals or slight distortion can give a site a gradient or an asymmetry that the structure's symmetry forbids.", "The remaining notes are on the crystal's structure and ground state.", "r²SCAN puts the magnetic metals Cr, Fe and Co too low in energy beside many of their compounds, so one that has been made can seem unstable, most of all where that element is among its competing phases.", "r²SCAN can give a metal moments that are too large, or that the real one lacks, and can choose the wrong order."], "caution": "Some of these results are doubtful; see the notes after them.", "structure": {"cell": {"a": 3.001, "c": 9.326}, "sites": [["Ti", "1a", 0, 0, 0], ["Ti", "2g", 0, 0, 0.3197], ["Co", "2h", 0.5, 0.5, 0.1622], ["Zn", "1d", 0.5, 0.5, 0.5]], "relaxed_in": "r²SCAN", "starting_structure": "a calculated one from the Alexandria database"}, "values": {"sites": null}, "ground_state": {"method": "r²SCAN", "program": "dft", "energy_above_hull_meV_per_atom": 26, "magnetic_order": "antiferromagnetic"}, "notes_on_the_results": {"notes": ["The gradients are for atoms at rest. Vzz is the tensor's principal value of largest size, in 10²¹ V/m², and η its asymmetry. C_Q is the size of eQVzz/h, for ⁵⁹Co, which has spin 7/2 and Q = +420 mb (Stone, IAEA, INDC(NDS)-0833, 2021). A site's number counts its element's sites in the structure's order. None is given as a value, since a gradient at Co didn't settle.", "The gradient at Co didn't settle, since its Vzz of about +0.07 changes by 0.07 on a coarser mesh of k-points.", "Vzz at other sites: Ti1 −0.81, Ti2 +1.11, Zn +0.15.", "At another element's site that isn't called unsure, a coarser mesh of k-points may change the gradient by up to a quarter, or by 0.04 × 10²¹ V/m² where it is small."]}, "run_times": {"this_property": ["r²SCAN single point with electric field gradients, 2 runs (12 atoms, spin-polarised): 21 s (512 k-points) and 23 s (1,156 k-points) on 16 vCPUs (AMD EPYC)."]}}